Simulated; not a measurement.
{"formula": "CaZr2Pd3", "space_group": "P4/mmm", "property": "Bader charges", "method": {"name": "r²SCAN, with Bader's analysis of the density", "program": "our DFT code", "known_error": "In our tests on over 100 crystals, our DFT code's and VASP's mean charges of an element differed by 0.01 e in the median, and by about 0.3 e at most, in perchlorates, where our DFT code's match a calculation with all the electrons."}, "notes": ["Sites are numbered by element in the order of the structure's list, and are given only where an element's atoms differ by 0.05 e or more.", "A Bader charge is not an oxidation state: in a salt it's usually smaller, and in an alloy it also counts how the atoms share the space.", "Our own script averages the atoms' charges, and gives any maximum of the density on a bond between two like atoms of a non-metal or metalloid to those atoms.", "Electrons between the atoms, as in an electride, count as an atom's unless the density has a maximum there."], "values": {"mean_charges_e": {"Ca": 1.34, "Zr": 1.64, "Pd": -1.54}, "charges_of_unlike_sites_e": {"Pd1": -1.42, "Pd2": -1.6}, "mean_basin_volumes_Å3": {"Ca": 14.8, "Zr": 14.2, "Pd": 25.9}}, "structure": {"cell": {"a": 3.409, "c": 10.401}, "sites": [["Ca", "1a", 0, 0, 0], ["Zr", "2g", 0, 0, 0.3391], ["Pd", "1d", 0.5, 0.5, 0.5], ["Pd", "2h", 0.5, 0.5, 0.21]], "relaxed_in": "r²SCAN", "starting_structure": "a calculated one from the Alexandria database"}, "ground_state": {"method": "r²SCAN", "program": "our DFT code", "energy_above_hull_meV_per_atom": 35, "magnetic_order": "none"}, "run_times": {"this_property": ["Our DFT code, r²SCAN single point with Bader charges (6 atoms, 726 k-points): 16 s on 4 vCPUs (AMD EPYC)."]}}